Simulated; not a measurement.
{"formula": "CrWF6", "space_group": "R-3", "property": "effective masses", "method": {"name": "r²SCAN+U without spin–orbit coupling or phonons, as the bare bands' conductivity masses, averaged over each edge's carriers at 300 K", "program": "The DFT code and BoltzTraP2 26.3.1"}, "notes": ["A carrier's mass is the harmonic mean over directions.", "The distance to the next band is the least at one k-point, among the states within 0.1 eV of the edge.", "A density-of-states mass is that of one band with both spins which would hold as many carriers.", "Spin–orbit coupling on its heavy atoms can change the masses markedly.", "The moments are held in their order, which a real crystal may have lost at 300 K. Another order, even of nearly the same energy, can halve or double a heavy mass.", "These masses can depend strongly on the U, and with the same U two codes differed by a quarter in one of our tests. Real carriers in such a crystal may hop as small polarons, which are left out.", "Coordinates of k are in the reciprocal axes of the conventional cell.", "The remaining notes are on the crystal's structure and ground state.", "The gap in r²SCAN+U may be too narrow, but a U on Mo or W can also open a gap in a crystal that is really a metal.", "The magnetic orders were compared without spin–orbit coupling, which is strong on W, and can change which is lowest.", "r²SCAN+U can choose the wrong magnetic order, or give one to a crystal that really has none."], "caution": "Some of these results are doubtful; see the notes after them.", "values": {"electron_mass_mₑ": 2.5, "electron_masses_by_direction_mₑ": {"in the ab plane": 2.6, "along c": 2.3}, "electron_density_of_states_mass_mₑ": 7.0, "effective_density_of_conduction_states_at_300_K_per_cm3": 4.6e+20, "conduction_bottom_at": "zone-boundary point k = (0, 0.5, 1)", "distance_to_the_next_conduction_band_of_its_spin_eV": 0.0, "distance_to_the_conduction_bottom_of_the_other_spin_eV": 0.9, "hole_mass_mₑ": 7.6, "hole_masses_by_direction_mₑ": {"in the ab plane": 9.0, "along c": 5.8}, "hole_density_of_states_mass_mₑ": 6.4, "effective_density_of_valence_states_at_300_K_per_cm3": 4e+20, "valence_top_at": "zone-boundary point k = (0, 0, 1.5)", "distance_to_the_next_valence_band_of_its_spin_eV": 0.03, "distance_to_the_valence_top_of_the_other_spin_eV": 1.6}, "structure": {"cell": {"a": 5.065, "c": 13.953}, "sites": [["Cr", "3a", 0, 0, 0], ["W", "3b", 0, 0, 0.5], ["F", "18f", 0.0159, 0.3715, 0.7463]], "relaxed_in": "r²SCAN+U (U = 1 eV on Cr and 3 eV on W)", "starting_structure": "a calculated one from the Open Quantum Materials Database"}, "ground_state": {"method": "r²SCAN+U", "program": "dft", "energy_above_hull_meV_per_atom": 0, "magnetic_order": "ferrimagnetic", "kind_of_order_is_decided_in_this_method": false}, "notes_on_the_results": {"notes": ["The remaining notes are on the crystal's structure and ground state.", "The crystal's relaxation began in space group P-1 with 8 atoms in the primitive cell, and ended within 0.03 Å of the higher symmetry of space group R-3.", "The magnetic order is undecided, since the lowest states are too close to rank with confidence."], "on_the_method": {"known_error": "We have no test on magnets or on bands as narrow as its holes', whose masses depend strongly on the functional and the U, and whose real carriers often hop as small polarons."}}, "run_times": {"this_property": ["r²SCAN+U single point with band energies, 5 runs (8 atoms, 448 k-points, spin-polarised): from 11 s (bands at 320 k-points) to 40 s (bands at 303 k-points) on 16 vCPUs, summing to 94 s.", "BoltzTraP2, band interpolation and Boltzmann transport (8 atoms, 5 bands, 788 irreducible k-points): 24 s on 4 vCPUs (AMD EPYC).", "Together these used 27 vCPU-minutes."]}}